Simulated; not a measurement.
{"formula": "UP2S7", "space_group": "Fddd", "property": "a calculation that gave no result", "of": {"calculation": "harmonic phonons", "settings": {"functional": "r2SCAN", "listed": true}}, "method": {"name": "harmonic phonons, for the crystal as relaxed in r²SCAN+rVV10", "program": "dft"}, "notes": ["The remaining notes are on the crystal's structure and ground state.", "A partly filled 5f shell has several states in r²SCAN, and a calculation can end in one that is up to 0.1 eV per atom above the lowest, with another gap and another ranking of the magnetic orders.", "The ground state's moments on uranium are the spins alone, without the orbital moments that spin–orbit coupling brings. The real moments on uranium, and their order, may be quite different, or they may vanish.", "r²SCAN puts the filled 5f levels of uranium too high and the empty ones too low, so the real gap may be much wider than r²SCAN's.", "With spin–orbit coupling a gap in r²SCAN+rVV10 is usually too narrow, so it needn't be nearer the real one than the gap without.", "r²SCAN+rVV10 can choose the wrong magnetic order, or give one to a crystal that really has none."], "caution": "The crystal's structure or ground state is in some doubt; see the notes after the results.", "structure": {"origin_choice": 2, "cell": {"a": 8.973, "b": 15.101, "c": 30.355}, "sites": [["U", "16g", 0.125, 0.125, 0.0137], ["P", "32h", 0.1166, 0.3188, 0.0692], ["S", "16f", 0.125, 0.4027, 0.125], ["S", "32h", 0.0352, 0.2773, 0.4232], ["S", "32h", 0.0662, 0.0063, 0.9431], ["S", "32h", 0.0879, 0.3427, 0.73]], "relaxed_in": "r²SCAN+rVV10", "starting_structure": "a measured one from the Crystallography Open Database"}, "ground_state": {"method": "r²SCAN+rVV10", "program": "dft", "energy_above_hull_meV_per_atom": 0, "magnetic_order": "ferromagnetic", "kind_of_order_is_decided_in_this_method": false}, "notes_on_the_results": {"notes": ["It was stopped before it finished.", "The remaining notes are on the crystal's structure and ground state.", "The magnetic order is undecided, since the lowest states are too close to rank with confidence.", "The gap depends on the order: in r²SCAN+rVV10 and on the same k-points, another state, with opposed spins and no net moment, has a gap that is 0.07 eV wider.", "The ground state's band edges weren't searched for again with spin–orbit coupling, so its gap with that may be too wide."]}, "run_times": {"this_calculation": ["r²SCAN+rVV10 single point, 124 runs (spin-polarised): from 8.7 min (40 atoms, 72 k-points) to 3.3 h (80 atoms, 36 k-points) on 16 vCPUs (AMD EPYC), summing to 242 h.", "r²SCAN+rVV10 single point, with its SCF unconverged, 4 runs (80 atoms, 36 k-points, spin-polarised): 3.0 to 3.9 h each on 16 vCPUs (AMD EPYC), summing to 14 h.", "PBEsol+U single point, 3 runs (40 atoms, spin-polarised): from 28 s (15 k-points) to 1.9 min (48 k-points) on 16 vCPUs (AMD EPYC), summing to 3.4 min.", "PBEsol+U search for the lowest filling of the orbitals (40 atoms, 3 k-points, spin-polarised, light settings): 6.5 min on 4 vCPUs (AMD EPYC).", "PBEsol+U relaxation (40 atoms, 15 k-points, spin-polarised, 10 steps): 6.1 min on 16 vCPUs (AMD EPYC).", "PBEsol+U single point with band energies, 3 runs (40 atoms, 48 k-points, spin-polarised): from 72 s (bands at 10 k-points) to 1.8 min (bands at 24 k-points) on 16 vCPUs (AMD EPYC), summing to 4.5 min.", "Together these used 4095 vCPU-hours."]}}